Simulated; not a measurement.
{"formula": "CuInGa4Se8", "space_group": "P-42m", "property": "infrared spectrum", "method": {"name": "r²SCAN+rVV10, from the harmonic vibrations at Γ and the Born charges, with the response to a field in r²SCAN", "program": "dft", "known_error": "In our tests of r²SCAN on 200 measured infrared and Raman lines of 41 crystals, half of the frequencies were within 1.6% and nine in ten within 7%, soft ones worst, but no intensity was compared with a measurement."}, "notes": ["By symmetry, the optical modes are 5A1 + 3B1, seen in Raman spectra alone; 6B2 + 11E, seen in both Raman and infrared spectra; and 3A2, seen in neither.", "Only a few kinds of bond are examined in naming a mode's motion, so it may also stretch others.", "The lines are at their harmonic, transverse frequencies. Stability away from Γ wasn't calculated. Intensities are areas, averaged over directions and for a mole of the formula as it's written. A relative one has the largest as 100, and is null where symmetry forbids the line. Brackets give the direction of the field that is absorbed. Only the main shares of the kinetic energy are given.", "The remaining notes are on the crystal's structure and ground state.", "r²SCAN+rVV10 puts Cu's and Ag's filled d levels too high, so such a compound's gap is typically 0.6 to 1.1 eV too narrow, and can close."], "structure": {"cell": {"a": 5.459, "c": 11.344}, "sites": [["Cu", "1a", 0, 0, 0], ["In", "1b", 0.5, 0.5, 0.5], ["Ga", "4m", 0, 0.5, 0.2376], ["Se", "4n", 0.2212, 0.2212, 0.3729], ["Se", "4n", 0.2634, 0.2634, 0.8862]], "relaxed_in": "r²SCAN+rVV10", "starting_structure": "a calculated one, made by putting other elements into a structure from the Materials Project or the Crystallography Open Database and relaxing it with the learned potential PET-OMat"}, "values": {"infrared_active_lines": 17, "strongest_line_cm-1": 250, "its_intensity_km_per_mol": 690, "total_intensity_km_per_mol": 2583, "highest_polar_longitudinal_frequency_cm-1": 285, "lines": [{"frequency_cm-1": 51, "symmetry": "E (⊥ c)", "relative_intensity": 0, "raman_active": true, "kinetic_energy": "Se 51%, Ga 28%"}, {"frequency_cm-1": 60, "symmetry": "E (⊥ c)", "relative_intensity": 2, "raman_active": true, "kinetic_energy": "Se 46%, Ga 25%, Cu 20%"}, {"frequency_cm-1": 71, "symmetry": "E (⊥ c)", "relative_intensity": 1, "raman_active": true, "kinetic_energy": "Se 45%, Ga 25%, In 23%"}, {"frequency_cm-1": 78, "symmetry": "A2", "relative_intensity": null, "raman_active": false, "kinetic_energy": "Ga 54%, Se 46%"}, {"frequency_cm-1": 79, "symmetry": "B2 (∥ c)", "relative_intensity": 0, "raman_active": true, "kinetic_energy": "Cu 48%, Se 41%"}, {"frequency_cm-1": 81, "symmetry": "A1", "relative_intensity": null, "raman_active": true, "kinetic_energy": "Se 68%, Ga 32%"}, {"frequency_cm-1": 91, "symmetry": "B1", "relative_intensity": null, "raman_active": true, "kinetic_energy": "Ga 60%, Se 40%"}, {"frequency_cm-1": 98, "symmetry": "E (⊥ c)", "relative_intensity": 2, "raman_active": true, "kinetic_energy": "Se 69%, Ga 30%"}, {"frequency_cm-1": 105, "symmetry": "B2 (∥ c)", "relative_intensity": 11, "raman_active": true, "kinetic_energy": "Se 46%, In 43%"}, {"frequency_cm-1": 108, "symmetry": "E (⊥ c)", "relative_intensity": 0, "raman_active": true, "kinetic_energy": "Se 64%, Ga 28%"}, {"frequency_cm-1": 144, "symmetry": "A1", "relative_intensity": null, "raman_active": true, "kinetic_energy": "Se 100%"}, {"frequency_cm-1": 151, "symmetry": "B2 (∥ c)", "relative_intensity": 1, "raman_active": true, "kinetic_energy": "Se 85%"}, {"frequency_cm-1": 176, "symmetry": "E (⊥ c)", "relative_intensity": 43, "raman_active": true, "kinetic_energy": "Cu 47%, Se 39%", "motion": "stretches Cu–Se"}, {"frequency_cm-1": 177, "symmetry": "A1", "relative_intensity": null, "raman_active": true, "kinetic_energy": "Se 97%"}, {"frequency_cm-1": 181, "symmetry": "A2", "relative_intensity": null, "raman_active": false, "kinetic_energy": "Se 93%", "motion": "stretches Ga–Se"}, {"frequency_cm-1": 185, "symmetry": "B2 (∥ c)", "relative_intensity": 0, "raman_active": true, "kinetic_energy": "Se 71%, Cu 27%", "motion": "stretches Cu–Se"}, {"frequency_cm-1": 191, "symmetry": "E (⊥ c)", "relative_intensity": 73, "raman_active": true, "kinetic_energy": "Se 57%, Ga 37%", "motion": "stretches Ga–Se"}, {"frequency_cm-1": 192, "symmetry": "B1", "relative_intensity": null, "raman_active": true, "kinetic_energy": "Se 95%", "motion": "stretches Ga–Se"}, {"frequency_cm-1": 201, "symmetry": "A1", "relative_intensity": null, "raman_active": true, "kinetic_energy": "Se 100%"}, {"frequency_cm-1": 209, "symmetry": "E (⊥ c)", "relative_intensity": 6, "raman_active": true, "kinetic_energy": "Se 49%, Ga 47%", "motion": "stretches Ga–Se"}, {"frequency_cm-1": 217, "symmetry": "E (⊥ c)", "relative_intensity": 30, "raman_active": true, "kinetic_energy": "Se 42%, In 38%, Ga 21%"}, {"frequency_cm-1": 222, "symmetry": "B2 (∥ c)", "relative_intensity": 26, "raman_active": true, "kinetic_energy": "Se 70%, In 30%"}, {"frequency_cm-1": 240, "symmetry": "A2", "relative_intensity": null, "raman_active": false, "kinetic_energy": "Se 60%, Ga 40%", "motion": "stretches Ga–Se"}, {"frequency_cm-1": 249, "symmetry": "B1", "relative_intensity": null, "raman_active": true, "kinetic_energy": "Se 65%, Ga 35%", "motion": "stretches Ga–Se"}, {"frequency_cm-1": 250, "symmetry": "E (⊥ c)", "relative_intensity": 100, "raman_active": true, "kinetic_energy": "Ga 59%, Se 41%", "motion": "stretches Ga–Se"}, {"frequency_cm-1": 256, "symmetry": "E (⊥ c)", "relative_intensity": 16, "raman_active": true, "kinetic_energy": "Ga 60%, Se 39%", "motion": "stretches Ga–Se"}, {"frequency_cm-1": 269, "symmetry": "B2 (∥ c)", "relative_intensity": 62, "raman_active": true, "kinetic_energy": "Ga 70%, Se 29%", "motion": "stretches Ga–Se"}, {"frequency_cm-1": 286, "symmetry": "A1", "relative_intensity": null, "raman_active": true, "kinetic_energy": "Ga 65%, Se 35%", "motion": "stretches Ga–Se"}]}, "ground_state": {"method": "r²SCAN+rVV10", "program": "dft", "energy_above_hull_meV_per_atom": 8, "magnetic_order": "none"}, "notes_on_the_results": {"notes": ["The Born charges, as means over directions and each element's atoms, are 0.77 for Cu, 2.91 for In, 2.65 for Ga and −1.78 for Se. A line's dipole needn't follow from the mean Born charges, since their principal values run from −2.66 to −0.80 for Se."]}, "run_times": {"this_property": ["r²SCAN+rVV10 finite-difference Γ-point phonons with their ground state (14 atoms, 64 k-points): 3.3 min on 16 vCPUs (Intel Xeon).", "r²SCAN DFPT permittivity and Born charges with their ground state (14 atoms, 64 k-points, 216-point k-mesh for the density and further k-points of its own for the field's response): 2.4 min on 16 vCPUs (AMD EPYC).", "Together these used 91 vCPU-minutes."]}}